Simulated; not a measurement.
{"formula": "MgPdTeO6", "space_group": "P-31c", "property": "lattice thermal conductivity", "of": {"temperature_K": 600}, "method": {"name": "the phonons' Boltzmann equation with three-phonon, four-phonon and isotope scattering, and wave-like tunnelling between branches, on forces from r²SCAN", "program": "The DFT code, phono3py 4.13 and FourPhonon 1.3, with our own scripts for the force constants", "known_error": "In our test of r²SCAN near 300 K on 44 crystals that are bonded in three dimensions, it lay typically 13% above single crystals' measured values and 50% above polycrystals', and one in ten was off by a factor of 2."}, "notes": ["The crystal is taken as perfectly ordered, and any mixing of its elements on one kind of site, as in a solid solution, would usually lower the conductivity, and greatly if their masses differ widely.", "The conductivity is a mean over directions, for the perfect lattice as it is at 0 K, whether or not that survives to this temperature.", "The force constants were fitted to the forces in 78 randomly displaced supercells, with Born charges found by perturbation theory with r²SCAN.", "The strongest bonds set the cubic forces' share, which says little of a loosely held atom.", "The carriers' medians are weighted by the heat that each mode carries, and that of the free path needn't be the product of the other two. These medians follow whichever modes still carry the heat, so more scattering can raise them.", "The carriers' speed along a direction is only its part that way, and the figures that name no direction are of the mean.", "Branches are counted from the lowest at each wavevector.", "The phonons' mesh has 405 wavevectors, and a listed mode's share of the heat is that of all its equivalent wavevectors together. The modes nearest Γ also stand for the longer waves that the mesh misses, so their shares, and those of the lowest frequencies, depend on the mesh.", "Tunnelling between branches is in the conductivity, and is left out of the shares of the heat and of the medians.", "Wavevectors q are in the reciprocal axes of the conventional cell.", "The values leave out spin–orbit coupling.", "The remaining notes are on the crystal's structure and ground state.", "In our tests on compounds of Rh, Ir, Pd, Pt or Au with oxygen or a halogen, the gap in r²SCAN was typically 30 to 50% narrower than HSE06's, which may itself be too wide."], "structure": {"cell": {"a": 5.081, "c": 9.034}, "sites": [["Mg", "2b", 0, 0, 0], ["Pd", "2c", "1/3", "2/3", 0.25], ["Te", "2d", "2/3", "1/3", 0.25], ["O", "12i", 0.0089, 0.3551, 0.6326]], "relaxed_in": "r²SCAN", "starting_structure": "a calculated one from the Alexandria database"}, "values": {"conductivity_W_per_m_K": 7.6, "conductivity_by_axis_W_per_m_K": {"a": 9.8, "b": 9.8, "c": 3.0}, "isotopically_pure_conductivity_W_per_m_K": 7.7, "conductivity_in_100_nm_grains_W_per_m_K": 5.6, "conductivity_by_axis_within_one_100_nm_grain_W_per_m_K": {"a": 7.2, "b": 7.2, "c": 2.5}, "frequency_below_which_heat_is_carried_in_100_nm_grains_cm-1": {"50%": 114, "90%": 198}, "percent_of_heat_by_the_lowest_three_branches_in_100_nm_grains": 43, "lattice_thermal_diffusivity_mm2_per_s": 2.3, "isochoric_heat_capacity_MJ_per_m3_K": 3.36, "heat_carriers": {"median_free_path_nm": 23, "median_speed_km_per_s": 3.3, "median_lifetime_ps": 5.9, "percent_of_heat_capacity_that_carries_half_the_heat": 1.3}, "heat_carriers_along_the_best_direction": {"median_speed_km_per_s": 2.8, "median_lifetime_ps": 5.9, "percent_of_heat_capacity_that_carries_half_the_heat": 0.83}, "heat_carriers_along_the_worst_direction": {"median_speed_km_per_s": 2.1, "median_lifetime_ps": 6.0, "percent_of_heat_capacity_that_carries_half_the_heat": 0.65}, "frequency_below_which_heat_is_carried_cm-1": {"50%": 103, "90%": 181}, "percent_of_heat_by_frequency_cm-1": {"0 to 50": 16, "50 to 100": 33, "100 to 150": 31, "150 to 200": 14, "200 to 250": 2, "250 to 300": 2, "over 300": 3}, "percent_of_heat_by_branch": {"1": 10, "2": 26, "3": 16, "4": 6, "5": 15, "6": 9, "7 to 54": 17}, "modes_that_carry_the_most_heat": [{"branch": 2, "at": "q = (1/9, 0, 0)", "equivalent_wavevectors": 6, "frequency_cm-1": 35, "speed_km_per_s": 4.0, "lifetime_ps": 80, "percent_of_heat": 10.0}, {"branch": 3, "at": "q = (1/9, 0, 0)", "equivalent_wavevectors": 6, "frequency_cm-1": 61, "speed_km_per_s": 7.1, "lifetime_ps": 16, "percent_of_heat": 6.5}, {"branch": 3, "at": "q = (1/9, 0, 1/5)", "equivalent_wavevectors": 12, "frequency_cm-1": 69, "speed_km_per_s": 6.3, "lifetime_ps": 5.9, "percent_of_heat": 3.1}, {"branch": 1, "at": "q = (1/9, 0, 1/5)", "equivalent_wavevectors": 12, "frequency_cm-1": 37, "speed_km_per_s": 3.3, "lifetime_ps": 15, "percent_of_heat": 2.2}, {"branch": 5, "at": "q = (2/9, 0, 1/5)", "equivalent_wavevectors": 12, "frequency_cm-1": 120, "speed_km_per_s": 5.9, "lifetime_ps": 6.0, "percent_of_heat": 2.2}, {"branch": 2, "at": "q = (2/9, −1/9, 1/5)", "equivalent_wavevectors": 6, "frequency_cm-1": 65, "speed_km_per_s": 3.7, "lifetime_ps": 25, "percent_of_heat": 1.8}, {"branch": 2, "at": "q = (1/9, 0, 1/5)", "equivalent_wavevectors": 12, "frequency_cm-1": 41, "speed_km_per_s": 3.8, "lifetime_ps": 8.2, "percent_of_heat": 1.5}, {"branch": 2, "at": "q = (1/9, 1/9, 0)", "equivalent_wavevectors": 6, "frequency_cm-1": 59, "speed_km_per_s": 3.9, "lifetime_ps": 16, "percent_of_heat": 1.4}], "heat_capacity_weighted_anharmonic_linewidth_percent_of_frequency": 2.1, "cubic_forces_at_classical_thermal_displacements_percent_of_harmonic": 18, "four_phonon_percent_of_heat_carrying_phonons_scattering": 9, "tunnelling_percent_of_conductivity": 6}, "ground_state": {"method": "r²SCAN", "program": "dft", "energy_above_hull_meV_per_atom": 0, "magnetic_order": "none"}, "notes_on_the_results": {"notes": ["The conductivity would be 10% higher without four-phonon scattering, and unchanged in the relaxation-time approximation.", "Our own correction for the longest sound waves, which phono3py's mesh samples poorly, gives 11% of the conductivity.", "The grains' walls are taken to scatter every phonon. The conductivity in grains includes 0.45 W/(m K) of tunnelling, which was calculated again with the walls' scattering added to the modes' widths. The values by axis within one grain include tunnelling.", "Tunnelling isn't calculated again for the mean values without four-phonon scattering and with one isotope of each element, but is held at 0.45 W/(m K).", "By the fitted force constants, the lowest optical mode at Γ is 83 cm⁻¹, moving the atoms mostly perpendicular to c, with 40% of its kinetic energy on Te, 34% on Pd and 26% on O; and the lowest mode of the waves that double the cell, at A, is 56 cm⁻¹, moving the atoms mostly perpendicular to c, with 37% of its kinetic energy on Te, 32% on Pd and 27% on O. A mode can be low because its atoms are heavy, so these shares needn't show which atom is held most loosely.", "A separate calculation of its harmonic spectrum, by frozen waves, found no imaginary mode at its own wavevectors."]}, "run_times": {"this_property": ["Drawing of randomly displaced supercells: 2 s on 4 vCPUs (AMD EPYC).", "r²SCAN single point, 66 runs: from 6 s (72 atoms, 6 k-points) to 24 s (90 atoms, 6 k-points) on 16 vCPUs, summing to 15 min.", "r²SCAN single point, 16 runs (54 atoms): from 16 s (6 k-points) to 26 s (2×2×2 k-mesh) on 4 vCPUs (AMD EPYC), summing to 5.7 min.", "r²SCAN DFPT permittivity and Born charges with their ground state (18 atoms, 75 k-points, further k-points of its own for the field's response): 27 s on 16 vCPUs (AMD EPYC).", "phono3py and FourPhonon, phonon Boltzmann transport with three-phonon scattering and randomly sampled four-phonon processes, after a fit of force constants to given forces (18 atoms, 405 three-phonon q-points): 4.5 min on 16 vCPUs (AMD EPYC).", "Together these used 5.7 vCPU-hours."]}}